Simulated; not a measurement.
{"formula": "Ca3(BO3)2", "space_group": "R-3c", "property": "lattice thermal conductivity", "of": {"temperature_K": 300}, "method": {"name": "the phonons' Boltzmann equation with three-phonon, four-phonon and isotope scattering, and wave-like tunnelling between branches, on forces from r²SCAN", "program": "The DFT code, phono3py 4.13 and FourPhonon 1.3, with our own scripts for the force constants", "known_error": "In our test of r²SCAN near 300 K on 7 crystals with such strongly damped phonons, it was typically a factor of 1.4 from the measured value, and mostly too low."}, "notes": ["The conductivity is a mean over directions, for the perfect lattice as it is at 0 K, whether or not that survives to this temperature.", "The force constants were fitted to the forces in 64 randomly displaced supercells, with Born charges found by perturbation theory with r²SCAN.", "The strongest bonds set the cubic forces' share, which says little of a loosely held atom.", "The carriers' medians are weighted by the heat that each mode carries, and that of the free path needn't be the product of the other two. These medians follow whichever modes still carry the heat, so more scattering can raise them.", "Branches are counted from the lowest at each wavevector.", "The phonons' mesh has 375 wavevectors, and a listed mode's share of the heat is that of all its equivalent wavevectors together. The modes nearest Γ also stand for the longer waves that the mesh misses, so their shares, and those of the lowest frequencies, depend on the mesh. The four-phonon rates are sampled at random, so the lifetime and share of a mode that is scattered mostly that way can be far off.", "Tunnelling between branches is in the conductivity, and is left out of the shares of the heat and of the medians.", "The grains' walls are taken to scatter every phonon. The values by axis within one grain have the bulk crystal's tunnelling.", "Wavevectors q are in the reciprocal axes of the conventional cell.", "The remaining notes are on the crystal's structure and ground state.", "The gap in r²SCAN is typically 20 to 30% too narrow, by our tests."], "caution": "Some of these results are doubtful; see the notes after them.", "structure": {"cell": {"a": 8.624, "c": 11.773}, "sites": [["Ca", "18e", 0.3586, 0, 0.25], ["B", "12c", 0, 0, 0.1174], ["O", "36f", 0.0129, 0.1663, 0.385]], "relaxed_in": "r²SCAN", "starting_structure": "a measured one from the Crystallography Open Database"}, "values": {"conductivity_W_per_m_K": 2.1, "conductivity_by_axis_W_per_m_K": {"a": 2.1, "b": 2.1, "c": 2.0}, "isotopically_pure_conductivity_W_per_m_K": 2.2, "conductivity_in_100_nm_grains_W_per_m_K": 2.0, "conductivity_by_axis_within_one_100_nm_grain_W_per_m_K": {"a": 2.0, "b": 2.0, "c": 1.9}, "frequency_below_which_heat_is_carried_in_100_nm_grains_cm-1": {"50%": 145, "90%": 374}, "percent_of_heat_by_the_lowest_three_branches_in_100_nm_grains": 35, "lattice_thermal_diffusivity_mm2_per_s": 0.85, "isochoric_heat_capacity_MJ_per_m3_K": 2.44, "heat_carriers": {"median_free_path_nm": 1.7, "median_speed_km_per_s": 2.7, "median_lifetime_ps": 0.76, "percent_of_heat_capacity_that_carries_half_the_heat": 5.9}, "frequency_below_which_heat_is_carried_cm-1": {"50%": 137, "90%": 372}, "percent_of_heat_by_frequency_cm-1": {"0 to 50": 15, "50 to 100": 23, "100 to 150": 15, "150 to 200": 12, "200 to 250": 10, "250 to 300": 9, "300 to 350": 4, "350 to 400": 6, "400 to 450": 2, "over 450": 5}, "percent_of_heat_by_branch": {"1": 12, "2": 15, "3": 11, "4": 4, "5": 5, "6": 3, "7 to 66": 51}, "modes_that_carry_the_most_heat": [{"branch": 3, "at": "q = (1/5, 0, 0)", "equivalent_wavevectors": 6, "frequency_cm-1": 74, "speed_km_per_s": 7.3, "lifetime_ps": 1.4, "percent_of_heat": 3.0}, {"branch": 2, "at": "q = (1/5, 0, 0)", "equivalent_wavevectors": 6, "frequency_cm-1": 37, "speed_km_per_s": 4.2, "lifetime_ps": 3.7, "percent_of_heat": 2.7}, {"branch": 2, "at": "q = (1/5, 0, 1/5)", "equivalent_wavevectors": 6, "frequency_cm-1": 38, "speed_km_per_s": 4.2, "lifetime_ps": 3.9, "percent_of_heat": 2.3}, {"branch": 2, "at": "q = (0, 1/5, 1/5)", "equivalent_wavevectors": 6, "frequency_cm-1": 44, "speed_km_per_s": 4.1, "lifetime_ps": 3.9, "percent_of_heat": 2.2}, {"branch": 1, "at": "q = (0, 1/5, 1/5)", "equivalent_wavevectors": 6, "frequency_cm-1": 38, "speed_km_per_s": 3.9, "lifetime_ps": 3.2, "percent_of_heat": 1.6}, {"branch": 3, "at": "q = (0, 0, 1/5)", "equivalent_wavevectors": 2, "frequency_cm-1": 33, "speed_km_per_s": 5.8, "lifetime_ps": 5.2, "percent_of_heat": 1.4}, {"branch": 3, "at": "q = (0, 1/5, 1/5)", "equivalent_wavevectors": 6, "frequency_cm-1": 73, "speed_km_per_s": 6.1, "lifetime_ps": 1.0, "percent_of_heat": 1.2}, {"branch": 1, "at": "q = (1/5, 0, 0)", "equivalent_wavevectors": 6, "frequency_cm-1": 25, "speed_km_per_s": 2.7, "lifetime_ps": 3.8, "percent_of_heat": 1.2}], "heat_capacity_weighted_anharmonic_linewidth_percent_of_frequency": 4.1, "cubic_forces_at_classical_thermal_displacements_percent_of_harmonic": 14, "four_phonon_percent_of_heat_carrying_phonons_scattering": 22, "tunnelling_percent_of_conductivity": 38}, "ground_state": {"method": "r²SCAN", "program": "dft", "energy_above_hull_meV_per_atom": 0, "magnetic_order": "none"}, "notes_on_the_results": {"notes": ["The conductivity would be 22% higher without four-phonon scattering, and unchanged in the relaxation-time approximation.", "Our own correction for the longest sound waves, which phono3py's mesh samples poorly, gives 5% of the conductivity.", "Tunnelling isn't calculated again for the mean values without four-phonon scattering, with one isotope of each element and in grains, but is held at 0.78 W/(m K).", "By the fitted force constants, the lowest optical mode at Γ is 78 cm⁻¹, with 64% of its kinetic energy on Ca and 34% on O; and the lowest mode of the waves that double the cell, at q = (0, 1/2, 1), is 34 cm⁻¹, with 64% of its kinetic energy on O and 29% on Ca. Under 40 cm⁻¹ the fit can be off by tens of cm⁻¹, and can hide a weak instability.", "At 300 K its phonons are strongly damped. Heat then also shifts their frequencies, which is left out, and can change the value by a third or more.", "A separate calculation of its harmonic spectrum, by frozen waves, found no imaginary mode at its own wavevectors.", "The remaining notes are on the crystal's structure and ground state.", "Learned potentials relaxed some other structures of this formula and put them higher, and DFT didn't calculate them, so one may still be lower."]}, "run_times": {"this_property": ["Drawing of randomly displaced supercells: 2 s on 4 vCPUs (AMD EPYC).", "r²SCAN single point, 45 runs: from 7 s (88 atoms, 4 k-points) to 23 s (110 atoms, 2×2×2 k-mesh) on 16 vCPUs, summing to 9.3 min.", "r²SCAN single point (110 atoms, 2×2×2 k-mesh): 3 s on one H100 GPU.", "r²SCAN single point, 22 runs: from 9 s (66 atoms, 4 k-points) to 79 s (110 atoms, 4 k-points) on 4 vCPUs, summing to 10 min.", "r²SCAN DFPT permittivity and Born charges with their ground state (22 atoms, 50 k-points, further k-points of its own for the field's response): 7 s on 16 vCPUs (AMD EPYC).", "phono3py and FourPhonon, phonon Boltzmann transport with three-phonon scattering and randomly sampled four-phonon processes, after a fit of force constants to given forces (22 atoms, 375 three-phonon q-points): 6.0 min on 16 vCPUs (AMD EPYC).", "Together these used 4.8 vCPU-hours and 3 s of an H100."]}}